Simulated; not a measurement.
{"material": "amorphous La₁O₀.₉₁N₀.₃₉ on SiGe", "family": "amorphous insulators on silicon, germanium and other cubic channels", "design": {"channel": "SiGe", "host": "La", "guest": null, "share": 0.4, "nitrogen": 0.3}, "what": "one periodic stack of partly crystallised La₁O₀.₉₁N₀.₃₉ and SiGe(001), with two interfaces", "formula": "La47Ge44N23O52Si44", "method": "A stack is periodic, with two abrupt interfaces on SiGe(001), and has no native oxide, interlayer, hydrogen or fixed charge. The insulator has just enough extra anions to take the electrons of the faces' cut bonds. The channel is an unstrained, ordered cell of eight atoms, and not a random alloy. The insulator was melted and quenched between the faces by the learned potential PET-MAD, with every mass set to 25 u, under restraints that keep the channel whole, its back bonds free of anions, the anions apart and the film unpolarised. Then r²SCAN relaxed it for up to about eight steps at one k-point, with the channel's inner planes held, and lined up the two sides by the potentials at their atoms. The insulator's edges are medians over 6 cells of the glass alone, which PET-MAD quenched and r²SCAN relaxed. They are from PBE0 with 1/ε∞ of exact exchange, in one snapshot of PET-MAD's zero-point and 300 K vibrations. The channel's edges are HSE06's at r²SCAN's lattice, with the valence edge raised as spin–orbit coupling raises r²SCAN's. The code is our DFT code, but for the channel's lattice and spin–orbit shift and the glass's ε∞, which are VASP's.", "check_against_measurements": {"summary": "This method failed its check, against internal photoemission from one group on 12 channels and photoemission from seven groups on silicon. Between channels, a change in the insulator's conduction edge over the channel's valence edge was 0.68 eV off (root mean square), where 0.5 was allowed and predicting no change gives 0.70. A change of insulator was 0.69 eV off for electrons, against 0.64, and 0.87 for holes, against 0.92. Without silica, both were about twice as far off as predicting no change. Against internal photoemission, the conduction edges of insulators other than silica lay 0.5 eV too low on silicon, on average, and 0.5 eV too high on germanium. Barriers for holes were 0.7 eV too high on average, and Al₂O₃'s and HfO₂'s on silicon 0.9 to 2.3 eV too high. Nine of the alloy channels weren't compared, SiGe among them. The channel's gap, which the barrier for electrons subtracts, is unchecked, as are the density, the permittivity and the bonds.", "properties": {}}, "caveats": ["The potential feels no long-range field, and it sets where the ions near the interface end up, and so the interface's dipole. Melting eight pairs again in r²SCAN moved their mean barriers by up to 0.7 eV, and the standard errors leave that out.", "A stack has a gap if r²SCAN gives it over 0.3 eV at its one k-point. The others are averaged in, and the mean is unsound if they are the majority.", "By our own rule, a cell is partly crystallised if its cations' strongest Bragg peak is over half a perfect crystal's. Glassy ones have 0.15 to 0.4 of it, and some lie between.", "The hybrid's gaps of these glasses can miss those of real films by about 2 eV either way. Silica's is 9.9 eV against a measured 8.9 (Afanas'ev and Stesmans, 2000)."], "this_stack": {"electron_barrier_ev": null, "hole_barrier_ev": null, "r2scan_gap_at_one_k_point_ev": 0.048}, "mean_of_all_stacks": {"electron_barrier_ev": null, "hole_barrier_ev": null, "percent_with_a_gap": 40.0}, "partly_crystallised": true, "strongest_bragg_peak_of_the_cations": 0.537, "mean_atom_of_the_channel_faces": {"bonds_to_insulator_anions": 1.812, "bonds_to_insulator_cations": 0.0, "bonds_along_the_face": 0.125, "share_with_under_four_bonds": 0.062}, "largest_force_left_ev_angstrom": 0.223, "quench_ps": 13.8, "structure_from_learned_potential": {"lattice_angstrom": [[11.106, 0.0, 0.0], [0.0, 11.106, 0.0], [0.0, 0.0, 33.997]], "sites_fractional": [["Si", 0.9835, 0.9729, 0.4174], ["Ge", 0.2589, 0.2691, 0.4069], ["Si", 0.027, 0.5175, 0.4089], ["Ge", 0.2297, 0.7339, 0.4066], ["Si", 0.5434, 0.0388, 0.4101], ["Ge", 0.7052, 0.202, 0.4077], ["Si", 0.4743, 0.482, 0.4069], ["Ge", 0.7673, 0.7661, 0.4076], ["Si", 0.1217, 0.3792, 0.3658], ["Ge", 0.3842, 0.1237, 0.3697], ["Si", 0.113, 0.878, 0.3693], ["Ge", 0.3777, 0.6258, 0.3661], ["Si", 0.6185, 0.3686, 0.3691], ["Ge", 0.8829, 0.12, 0.3725], ["Si", 0.6215, 0.8812, 0.3692], ["Ge", 0.8823, 0.6226, 0.3677], ["Si", 0.9994, 0.2482, 0.3281], ["Ge", 0.2472, 0.9988, 0.3289], ["Si", 0.0024, 0.75, 0.3267], ["Ge", 0.2475, 0.5017, 0.3254], ["Si", 0.5011, 0.249, 0.3265], ["Ge", 0.7516, 0.0027, 0.3279], ["Si", 0.5044, 0.7536, 0.3274], ["Ge", 0.7464, 0.4977, 0.3282], ["Si", 0.1223, 0.125, 0.2858], ["Ge", 0.3778, 0.375, 0.2858], ["Si", 0.1223, 0.625, 0.2858], ["Ge", 0.3778, 0.875, 0.2858], ["Si", 0.6223, 0.125, 0.2858], ["Ge", 0.8778, 0.375, 0.2858], ["Si", 0.6223, 0.625, 0.2858], ["Ge", 0.8778, 0.875, 0.2858], ["Si", 0.0027, 0.0, 0.245], ["Ge", 0.2472, 0.25, 0.245], ["Si", 0.0027, 0.5, 0.245], ["Ge", 0.2472, 0.75, 0.245], ["Si", 0.5027, 0.0, 0.245], ["Ge", 0.7472, 0.25, 0.245], ["Si", 0.5027, 0.5, 0.245], ["Ge", 0.7472, 0.75, 0.245], ["Si", 0.1223, 0.375, 0.2042], ["Ge", 0.3778, 0.125, 0.2042], ["Si", 0.1223, 0.875, 0.2042], ["Ge", 0.3778, 0.625, 0.2042], ["Si", 0.6223, 0.375, 0.2042], ["Ge", 0.8778, 0.125, 0.2042], ["Si", 0.6223, 0.875, 0.2042], ["Ge", 0.8778, 0.625, 0.2042], ["Si", 0.0027, 0.25, 0.1633], ["Ge", 0.2472, 0.0, 0.1633], ["Si", 0.0027, 0.75, 0.1633], ["Ge", 0.2472, 0.5, 0.1633], ["Si", 0.5027, 0.25, 0.1633], ["Ge", 0.7472, 0.0, 0.1633], ["Si", 0.5027, 0.75, 0.1633], ["Ge", 0.7472, 0.5, 0.1633], ["Si", 0.1223, 0.125, 0.1225], ["Ge", 0.3778, 0.375, 0.1225], ["Si", 0.1223, 0.625, 0.1225], ["Ge", 0.3778, 0.875, 0.1225], ["Si", 0.6223, 0.125, 0.1225], ["Ge", 0.8778, 0.375, 0.1225], ["Si", 0.6223, 0.625, 0.1225], ["Ge", 0.8778, 0.875, 0.1225], ["Si", 0.0036, 0.0042, 0.0816], ["Ge", 0.2489, 0.249, 0.0803], ["Si", 0.0049, 0.5018, 0.0796], ["Ge", 0.2469, 0.7511, 0.0788], ["Si", 0.5069, 0.997, 0.0805], ["Ge", 0.7512, 0.2475, 0.0795], ["Si", 0.5047, 0.4992, 0.0817], ["Ge", 0.752, 0.7446, 0.0805], ["Si", 0.1276, 0.3784, 0.0384], ["Ge", 0.3844, 0.1238, 0.0395], ["Si", 0.12, 0.8843, 0.0394], ["Ge", 0.3881, 0.6262, 0.0397], ["Si", 0.6292, 0.3812, 0.0398], ["Ge", 0.8952, 0.1345, 0.038], ["Si", 0.6273, 0.8683, 0.0396], ["Ge", 0.8873, 0.6297, 0.0364], ["Si", 0.0382, 0.2459, 0.9907], ["Ge", 0.2365, 0.0203, 0.9961], ["Si", 0.9868, 0.791, 0.9929], ["Ge", 0.2721, 0.4918, 0.9964], ["Si", 0.4883, 0.2721, 0.0006], ["Ge", 0.7792, 0.9802, 0.0029], ["Si", 0.5334, 0.7194, 0.9965], ["Ge", 0.7474, 0.5066, 0.9944], ["N", 0.8788, 0.8692, 0.426], ["La", 0.8366, 0.5282, 0.6728], ["O", 0.8694, 0.1802, 0.6696], ["N", 0.0973, 0.3519, 0.5319], ["O", 0.9162, 0.5879, 0.886], ["O", 0.5024, 0.2556, 0.772], ["La", 0.3221, 0.807, 0.5619], ["O", 0.1491, 0.3504, 0.7936], ["N", 0.2342, 0.5334, 0.9464], ["N", 0.1419, 0.1437, 0.9755], ["La", 0.5685, 0.8819, 0.8455], ["N", 0.9833, 0.4051, 0.7082], ["La", 0.6411, 0.5909, 0.5601], ["O", 0.6264, 0.5968, 0.8812], ["O", 0.1751, 0.1433, 0.8814], ["La", 0.7523, 0.7114, 0.7666], ["La", 0.3079, 0.2325, 0.922], ["O", 0.5037, 0.0018, 0.4552], ["La", 0.2703, 0.9851, 0.8441], ["La", 0.0496, 0.9992, 0.9239], ["La", 0.6752, 0.2567, 0.6381], ["O", 0.6956, 0.3759, 0.7011], ["O", 0.7517, 0.7216, 0.6968], ["O", 0.3173, 0.3865, 0.7133], ["O", 0.6417, 0.0554, 0.8173], ["O", 0.1278, 0.6136, 0.4272], ["O", 0.3689, 0.3901, 0.4222], ["N", 0.283, 0.9677, 0.9469], ["O", 0.6327, 0.5416, 0.7945], ["La", 0.5826, 0.2377, 0.5138], ["La", 0.2572, 0.2251, 0.5692], ["N", 0.7248, 0.7017, 0.4567], ["O", 0.2888, 0.6455, 0.6188], ["N", 0.4191, 0.378, 0.8778], ["La", 0.6575, 0.9485, 0.5784], ["O", 0.6605, 0.1606, 0.5707], ["La", 0.7596, 0.7205, 0.9236], ["La", 0.8703, 0.3982, 0.5572], ["La", 0.8386, 0.2715, 0.739], ["O", 0.4457, 0.9069, 0.6097], ["N", 0.9769, 0.3111, 0.9506], ["O", 0.0069, 0.6276, 0.637], ["La", 0.9, 0.784, 0.4918], ["N", 0.9203, 0.5823, 0.7911], ["La", 0.2912, 0.2301, 0.7607], ["O", 0.0956, 0.8173, 0.5843], ["O", 0.5199, 0.7629, 0.5304], ["O", 0.8558, 0.2828, 0.8112], ["La", 0.2779, 0.4391, 0.4915], ["La", 0.543, 0.7732, 0.6647], ["O", 0.3234, 0.8516, 0.6931], ["La", 0.5732, 0.0403, 0.7515], ["La", 0.5442, 0.2266, 0.8448], ["La", 0.0445, 0.2531, 0.8424], ["O", 0.6687, 0.7409, 0.6065], ["N", 0.0436, 0.0176, 0.4605], ["La", 0.0039, 0.2336, 0.473], ["N", 0.451, 0.064, 0.8788], ["La", 0.8268, 0.9687, 0.6842], ["O", 0.0212, 0.8844, 0.6927], ["N", 0.0414, 0.2332, 0.5448], ["La", 0.2609, 0.7552, 0.9299], ["La", 0.5112, 0.9914, 0.9434], ["O", 0.8431, 0.9577, 0.6132], ["La", 0.5215, 0.4538, 0.7403], ["La", 0.0193, 0.5264, 0.9461], ["La", 0.1574, 0.7921, 0.6536], ["La", 0.0939, 0.5091, 0.7561], ["La", 0.363, 0.0528, 0.6575], ["N", 0.4058, 0.3258, 0.5285], ["O", 0.6925, 0.4178, 0.5178], ["O", 0.3854, 0.3702, 0.984], ["La", 0.8844, 0.7498, 0.5977], ["O", 0.1282, 0.8611, 0.8778], ["O", 0.1965, 0.1346, 0.7072], ["O", 0.385, 0.7743, 0.8433], ["N", 0.0619, 0.7412, 0.9533], ["La", 0.3679, 0.4429, 0.6525], ["O", 0.5236, 0.5442, 0.4473], ["La", 0.7414, 0.4875, 0.4552], ["O", 0.6866, 0.3328, 0.8868], ["O", 0.07, 0.0801, 0.8043], ["La", 0.1372, 0.5522, 0.5832], ["N", 0.3377, 0.0065, 0.7761], ["O", 0.4583, 0.7805, 0.9605], ["O", 0.1444, 0.7786, 0.7796], ["O", 0.4566, 0.2472, 0.6407], ["O", 0.5954, 0.9847, 0.6813], ["O", 0.3728, 0.5719, 0.7763], ["O", 0.5261, 0.2273, 0.9558], ["O", 0.1935, 0.3748, 0.6186], ["La", 0.795, 0.2199, 0.9312], ["La", 0.8486, 0.0386, 0.8163], ["La", 0.2556, 0.0172, 0.4675], ["O", 0.8212, 0.894, 0.5377], ["La", 0.0104, 0.727, 0.8348], ["N", 0.7998, 0.0555, 0.7477], ["O", 0.4974, 0.5809, 0.6847], ["O", 0.7045, 0.0645, 0.9654], ["O", 0.9563, 0.4487, 0.4445], ["N", 0.8766, 0.8816, 0.9733], ["La", 0.5481, 0.451, 0.9266], ["La", 0.3578, 0.7839, 0.763], ["La", 0.0354, 0.0227, 0.5731], ["O", 0.5694, 0.8289, 0.7717], ["O", 0.3051, 0.8012, 0.4475], ["O", 0.6497, 0.8745, 0.9056], ["O", 0.7413, 0.2572, 0.4567], ["N", 0.7524, 0.4384, 0.6116], ["N", 0.8517, 0.6131, 0.5437], ["La", 0.5197, 0.769, 0.4647], ["O", 0.2506, 0.9986, 0.5329], ["N", 0.2067, 0.2345, 0.4555], ["La", 0.447, 0.5659, 0.8379], ["O", 0.9095, 0.1117, 0.884], ["La", 0.0761, 0.246, 0.6645], ["La", 0.7877, 0.4781, 0.8393], ["La", 0.1203, 0.9697, 0.7472], ["N", 0.6352, 0.624, 0.9756], ["N", 0.1806, 0.0818, 0.6194], ["O", 0.8278, 0.8257, 0.823], ["O", 0.2526, 0.6153, 0.5321]]}, "structure_after_r2scan": {"lattice_angstrom": [[11.106, 0.0, 0.0], [0.0, 11.106, 0.0], [0.0, 0.0, 33.997]], "sites_fractional": [["Si", 0.9807, 0.9704, 0.4162], ["Ge", 0.2553, 0.2709, 0.4075], ["Si", 0.0247, 0.5192, 0.4088], ["Ge", 0.2269, 0.7341, 0.4073], ["Si", 0.5419, 0.0418, 0.41], ["Ge", 0.7046, 0.2011, 0.4066], ["Si", 0.4701, 0.4828, 0.4066], ["Ge", 0.7695, 0.7674, 0.409], ["Si", 0.1204, 0.3799, 0.3659], ["Ge", 0.3795, 0.1241, 0.3701], ["Si", 0.1113, 0.8758, 0.3691], ["Ge", 0.3746, 0.6275, 0.3663], ["Si", 0.6169, 0.3703, 0.3688], ["Ge", 0.8821, 0.1198, 0.3717], ["Si", 0.6225, 0.8799, 0.37], ["Ge", 0.8805, 0.6249, 0.3678], ["Si", 0.9988, 0.2484, 0.3276], ["Ge", 0.2459, 0.9972, 0.3286], ["Si", 0.0017, 0.7494, 0.3261], ["Ge", 0.247, 0.501, 0.3252], ["Si", 0.4985, 0.2487, 0.3266], ["Ge", 0.7507, 0.001, 0.3276], ["Si", 0.5039, 0.7541, 0.3275], ["Ge", 0.7465, 0.4976, 0.328], ["Si", 0.1223, 0.125, 0.2858], ["Ge", 0.3778, 0.375, 0.2858], ["Si", 0.1223, 0.625, 0.2858], ["Ge", 0.3778, 0.875, 0.2858], ["Si", 0.6223, 0.125, 0.2858], ["Ge", 0.8778, 0.375, 0.2858], ["Si", 0.6223, 0.625, 0.2858], ["Ge", 0.8778, 0.875, 0.2858], ["Si", 0.0027, 0.0, 0.245], ["Ge", 0.2472, 0.25, 0.245], ["Si", 0.0027, 0.5, 0.245], ["Ge", 0.2472, 0.75, 0.245], ["Si", 0.5027, 0.0, 0.245], ["Ge", 0.7472, 0.25, 0.245], ["Si", 0.5027, 0.5, 0.245], ["Ge", 0.7472, 0.75, 0.245], ["Si", 0.1223, 0.375, 0.2042], ["Ge", 0.3778, 0.125, 0.2042], ["Si", 0.1223, 0.875, 0.2042], ["Ge", 0.3778, 0.625, 0.2042], ["Si", 0.6223, 0.375, 0.2042], ["Ge", 0.8778, 0.125, 0.2042], ["Si", 0.6223, 0.875, 0.2042], ["Ge", 0.8778, 0.625, 0.2042], ["Si", 0.0027, 0.25, 0.1633], ["Ge", 0.2472, 0.0, 0.1633], ["Si", 0.0027, 0.75, 0.1633], ["Ge", 0.2472, 0.5, 0.1633], ["Si", 0.5027, 0.25, 0.1633], ["Ge", 0.7472, 0.0, 0.1633], ["Si", 0.5027, 0.75, 0.1633], ["Ge", 0.7472, 0.5, 0.1633], ["Si", 0.1223, 0.125, 0.1225], ["Ge", 0.3778, 0.375, 0.1225], ["Si", 0.1223, 0.625, 0.1225], ["Ge", 0.3778, 0.875, 0.1225], ["Si", 0.6223, 0.125, 0.1225], ["Ge", 0.8778, 0.375, 0.1225], ["Si", 0.6223, 0.625, 0.1225], ["Ge", 0.8778, 0.875, 0.1225], ["Si", 0.0025, 0.0042, 0.0824], ["Ge", 0.2482, 0.2492, 0.0809], ["Si", 0.0035, 0.5015, 0.0805], ["Ge", 0.2458, 0.7514, 0.0798], ["Si", 0.5051, 0.997, 0.0811], ["Ge", 0.75, 0.2476, 0.0805], ["Si", 0.5022, 0.4996, 0.0823], ["Ge", 0.7498, 0.745, 0.0814], ["Si", 0.1234, 0.3761, 0.0397], ["Ge", 0.3808, 0.1215, 0.0401], ["Si", 0.117, 0.882, 0.0404], ["Ge", 0.3833, 0.6249, 0.0405], ["Si", 0.625, 0.3782, 0.0411], ["Ge", 0.8906, 0.1331, 0.0392], ["Si", 0.6228, 0.8663, 0.0408], ["Ge", 0.887, 0.6316, 0.0379], ["Si", 0.0295, 0.2439, 0.9938], ["Ge", 0.2286, 0.0205, 0.9974], ["Si", 0.9825, 0.7891, 0.9945], ["Ge", 0.2666, 0.4893, 0.9979], ["Si", 0.4829, 0.2717, 0.0019], ["Ge", 0.7742, 0.9777, 0.0053], ["Si", 0.5274, 0.719, 0.9983], ["Ge", 0.7411, 0.5093, 0.9983], ["N", 0.876, 0.8712, 0.4299], ["La", 0.8278, 0.519, 0.6732], ["O", 0.8591, 0.1706, 0.6704], ["N", 0.0994, 0.3394, 0.5362], ["O", 0.909, 0.5839, 0.8868], ["O", 0.4899, 0.2516, 0.7748], ["La", 0.3208, 0.7986, 0.5626], ["O", 0.1391, 0.356, 0.7958], ["N", 0.2289, 0.5319, 0.948], ["N", 0.1334, 0.1436, 0.9773], ["La", 0.5599, 0.8746, 0.8484], ["N", 0.9732, 0.4, 0.7085], ["La", 0.6305, 0.5938, 0.5547], ["O", 0.6176, 0.5994, 0.8824], ["O", 0.1652, 0.1448, 0.8823], ["La", 0.7417, 0.7112, 0.7677], ["La", 0.2993, 0.23, 0.9229], ["O", 0.5032, 0.0071, 0.4555], ["La", 0.2594, 0.9815, 0.846], ["La", 0.0387, 0.9981, 0.9258], ["La", 0.6718, 0.2434, 0.6382], ["O", 0.6828, 0.3648, 0.7009], ["O", 0.7395, 0.7234, 0.6966], ["O", 0.3235, 0.3733, 0.7131], ["O", 0.6315, 0.0491, 0.8199], ["O", 0.1253, 0.6143, 0.4279], ["O", 0.37, 0.3856, 0.4217], ["N", 0.2724, 0.9641, 0.9486], ["O", 0.6225, 0.5403, 0.7959], ["La", 0.5832, 0.2286, 0.5108], ["La", 0.2769, 0.2228, 0.5753], ["N", 0.722, 0.695, 0.4567], ["O", 0.2842, 0.6373, 0.62], ["N", 0.4132, 0.3772, 0.8796], ["La", 0.6541, 0.9401, 0.5753], ["O", 0.6544, 0.1493, 0.568], ["La", 0.7561, 0.7229, 0.926], ["La", 0.8596, 0.3952, 0.5557], ["La", 0.8279, 0.2648, 0.74], ["O", 0.4415, 0.8992, 0.6096], ["N", 0.9632, 0.3113, 0.9547], ["O", 0.0003, 0.6213, 0.638], ["La", 0.9025, 0.7651, 0.4933], ["N", 0.9086, 0.5826, 0.7918], ["La", 0.2779, 0.229, 0.7626], ["O", 0.0962, 0.8049, 0.5845], ["O", 0.52, 0.7674, 0.5275], ["O", 0.8402, 0.279, 0.8125], ["La", 0.2877, 0.4352, 0.4918], ["La", 0.5382, 0.7675, 0.6648], ["O", 0.3149, 0.8428, 0.6933], ["La", 0.5605, 0.0367, 0.7548], ["La", 0.5376, 0.2233, 0.8473], ["La", 0.0318, 0.2542, 0.8437], ["O", 0.659, 0.7261, 0.6045], ["N", 0.047, 0.0277, 0.4567], ["La", 0.9936, 0.2277, 0.4674], ["N", 0.441, 0.0622, 0.8812], ["La", 0.8147, 0.9595, 0.6867], ["O", 0.0122, 0.8787, 0.6939], ["N", 0.0551, 0.2347, 0.5434], ["La", 0.2532, 0.754, 0.9303], ["La", 0.502, 0.9897, 0.9454], ["O", 0.82, 0.946, 0.6152], ["La", 0.5125, 0.449, 0.7426], ["La", 0.0145, 0.522, 0.9465], ["La", 0.1486, 0.783, 0.6556], ["La", 0.0778, 0.5122, 0.7573], ["La", 0.3579, 0.0436, 0.6598], ["N", 0.4077, 0.3153, 0.5271], ["O", 0.6859, 0.4144, 0.5152], ["O", 0.3799, 0.3694, 0.9861], ["La", 0.8763, 0.7452, 0.5992], ["O", 0.1115, 0.8624, 0.8788], ["O", 0.1843, 0.1314, 0.7085], ["O", 0.3711, 0.7719, 0.8492], ["N", 0.0547, 0.7369, 0.9548], ["La", 0.3666, 0.439, 0.6531], ["O", 0.514, 0.5438, 0.4481], ["La", 0.7347, 0.4823, 0.4522], ["O", 0.6801, 0.3347, 0.8899], ["O", 0.0583, 0.0847, 0.8043], ["La", 0.1339, 0.5465, 0.5849], ["N", 0.3257, 0.0021, 0.7771], ["O", 0.4518, 0.7774, 0.962], ["O", 0.1347, 0.7748, 0.7806], ["O", 0.4398, 0.2377, 0.6345], ["O", 0.5771, 0.9814, 0.6842], ["O", 0.3615, 0.5695, 0.7779], ["O", 0.5218, 0.2273, 0.9574], ["O", 0.1883, 0.3695, 0.6193], ["La", 0.784, 0.2162, 0.9339], ["La", 0.8383, 0.0361, 0.8185], ["La", 0.2566, 0.023, 0.4675], ["O", 0.8347, 0.8823, 0.539], ["La", 0.9992, 0.7245, 0.8363], ["N", 0.7899, 0.0483, 0.7496], ["O", 0.488, 0.5782, 0.6867], ["O", 0.6945, 0.0626, 0.9691], ["O", 0.9534, 0.4495, 0.4443], ["N", 0.8721, 0.8802, 0.9754], ["La", 0.5399, 0.4524, 0.9278], ["La", 0.347, 0.7783, 0.7632], ["La", 0.0483, 0.0087, 0.5706], ["O", 0.5567, 0.8244, 0.7743], ["O", 0.2999, 0.8039, 0.4484], ["O", 0.6463, 0.8756, 0.9083], ["O", 0.7488, 0.2523, 0.4556], ["N", 0.7602, 0.417, 0.6124], ["N", 0.8455, 0.607, 0.544], ["La", 0.5184, 0.7708, 0.4615], ["O", 0.2421, 0.9871, 0.5323], ["N", 0.2011, 0.2415, 0.4568], ["La", 0.4357, 0.5648, 0.8398], ["O", 0.8978, 0.1098, 0.8863], ["La", 0.0655, 0.2395, 0.6655], ["La", 0.7742, 0.4778, 0.8413], ["La", 0.1094, 0.9671, 0.7488], ["N", 0.6325, 0.6247, 0.978], ["N", 0.1754, 0.0751, 0.619], ["O", 0.8172, 0.822, 0.8245], ["O", 0.2574, 0.6037, 0.5341]]}, "definitions": "The barrier for holes is the channel's valence edge less the insulator's, and that for electrons is the insulator's conduction edge less the channel's. By our own rule, the glass's valence edge passes over one filled level for every 20 anions, which in oxides usually puts it 0.2 to 0.7 eV under the highest, and with nitrogen can put it further. Its conduction edge passes over up to as many empty levels that are spread over fewer than ten atoms.", "notes_on_the_results": {"why_null": "Most of this design's stacks have no gap, so charge can cross their interfaces and pin the line-up. The mean barriers are left null, as are those of each stack with no gap."}, "run_times": ["r²SCAN and HSE06 on the channel's crystal in our DFT code (8 atoms): 40 s on 16 vCPUs (AMD EPYC).", "melt, quench and vibrations of the glass with PET-MAD, 6 runs (92 atoms): 809 to 1,671 s each on 4 vCPUs (AMD EPYC, Intel Xeon).", "r²SCAN relaxation of the glass in our DFT code, 6 runs (92 atoms): 412 to 1,314 s each on 16 vCPUs (AMD EPYC).", "levels of the glass in our DFT code, once with HSE06 and twice with dielectric-dependent PBE0, 6 runs (92 atoms): 327 to 481 s each on 16 vCPUs (AMD EPYC).", "melt and quench of the insulator on the channel with PET-MAD, 10 runs (210 atoms): 487 to 1,163 s each on 16 vCPUs (AMD EPYC, Intel Xeon).", "r²SCAN relaxation of the stack in our DFT code, 10 runs (210 atoms): 398 to 913 s each on 16 vCPUs (AMD EPYC, Intel Xeon)."]}